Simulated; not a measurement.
{"formula": "K2CuTaSe4", "space_group": "Fddd", "property": "infrared spectrum", "method": {"name": "r²SCAN+rVV10, from the harmonic vibrations at Γ and the Born charges, with the response to a field in r²SCAN", "program": "dft", "known_error": "In our tests of r²SCAN on 200 measured infrared and Raman lines of 41 crystals, half of the frequencies were within 1.6% and nine in ten within 7%, soft ones worst, but no intensity was compared with a measurement."}, "notes": ["By symmetry, the optical modes are 4Ag + 6B1g + 7B2g + 7B3g, seen in Raman spectra alone; 5B1u + 6B2u + 6B3u, seen in infrared spectra alone; and 4Au, seen in neither.", "Only a few kinds of bond are examined in naming a mode's motion, so it may also stretch others.", "The lines are at their harmonic, transverse frequencies. Stability away from Γ wasn't calculated. Intensities are areas, averaged over directions and for a mole of the formula as it's written. A relative one has the largest as 100, and is null where symmetry forbids the line. Brackets give the direction of the field that is absorbed. Only the main shares of the kinetic energy are given.", "The values leave out spin–orbit coupling.", "The remaining notes are on the crystal's structure and ground state.", "r²SCAN+rVV10 puts Cu's and Ag's filled d levels too high, so such a compound's gap is typically 0.6 to 1.1 eV too narrow, and can close."], "values": {"infrared_active_lines": 17, "strongest_line_cm-1": 282, "its_intensity_km_per_mol": 230, "total_intensity_km_per_mol": 688, "highest_polar_longitudinal_frequency_cm-1": 298, "lines": [{"frequency_cm-1": 21, "symmetry": "B2g", "relative_intensity": null, "raman_active": true, "kinetic_energy": "Se 54%, Ta 29%"}, {"frequency_cm-1": 23, "symmetry": "B3g", "relative_intensity": null, "raman_active": true, "kinetic_energy": "Se 56%, Ta 29%"}, {"frequency_cm-1": 29, "symmetry": "B3u (∥ a)", "relative_intensity": 0, "raman_active": false, "kinetic_energy": "Se 97%"}, {"frequency_cm-1": 38, "symmetry": "B3g", "relative_intensity": null, "raman_active": true, "kinetic_energy": "Se 85%"}, {"frequency_cm-1": 51, "symmetry": "B1g", "relative_intensity": null, "raman_active": true, "kinetic_energy": "Se 50%, Cu 28%, Ta 22%"}, {"frequency_cm-1": 66, "symmetry": "B2u (∥ b)", "relative_intensity": 5, "raman_active": false, "kinetic_energy": "Se 48%, K 30%, Cu 21%"}, {"frequency_cm-1": 73, "symmetry": "B1u (∥ c)", "relative_intensity": 6, "raman_active": false, "kinetic_energy": "Se 49%, Cu 35%, K 15%"}, {"frequency_cm-1": 74, "symmetry": "B2g", "relative_intensity": null, "raman_active": true, "kinetic_energy": "Se 56%, Cu 26%"}, {"frequency_cm-1": 79, "symmetry": "B1g", "relative_intensity": null, "raman_active": true, "kinetic_energy": "Se 64%, Cu 18%, Ta 16%"}, {"frequency_cm-1": 81, "symmetry": "B3u (∥ a)", "relative_intensity": 10, "raman_active": false, "kinetic_energy": "K 92%"}, {"frequency_cm-1": 82, "symmetry": "B2g", "relative_intensity": null, "raman_active": true, "kinetic_energy": "K 82%, Se 16%"}, {"frequency_cm-1": 83, "symmetry": "B3g", "relative_intensity": null, "raman_active": true, "kinetic_energy": "K 86%"}, {"frequency_cm-1": 84, "symmetry": "B1u (∥ c)", "relative_intensity": 31, "raman_active": false, "kinetic_energy": "K 70%, Se 15%"}, {"frequency_cm-1": 88, "symmetry": "B1g", "relative_intensity": null, "raman_active": true, "kinetic_energy": "K 97%"}, {"frequency_cm-1": 89, "symmetry": "Ag", "relative_intensity": null, "raman_active": true, "kinetic_energy": "K 72%, Se 28%"}, {"frequency_cm-1": 93, "symmetry": "B2u (∥ b)", "relative_intensity": 26, "raman_active": false, "kinetic_energy": "K 66%, Se 26%"}, {"frequency_cm-1": 98, "symmetry": "B3u (∥ a)", "relative_intensity": 18, "raman_active": false, "kinetic_energy": "K 90%"}, {"frequency_cm-1": 99, "symmetry": "B2u (∥ b)", "relative_intensity": 0, "raman_active": false, "kinetic_energy": "Se 67%, Ta 27%"}, {"frequency_cm-1": 100, "symmetry": "Au", "relative_intensity": null, "raman_active": false, "kinetic_energy": "Se 74%, K 26%"}, {"frequency_cm-1": 101, "symmetry": "B1g", "relative_intensity": null, "raman_active": true, "kinetic_energy": "Se 72%, Ta 26%"}, {"frequency_cm-1": 101, "symmetry": "B1u (∥ c)", "relative_intensity": 0, "raman_active": false, "kinetic_energy": "Se 77%, Ta 19%"}, {"frequency_cm-1": 103, "symmetry": "B2u (∥ b)", "relative_intensity": 17, "raman_active": false, "kinetic_energy": "K 88%"}, {"frequency_cm-1": 108, "symmetry": "B3g", "relative_intensity": null, "raman_active": true, "kinetic_energy": "K 95%"}, {"frequency_cm-1": 109, "symmetry": "B2g", "relative_intensity": null, "raman_active": true, "kinetic_energy": "K 65%, Se 23%"}, {"frequency_cm-1": 110, "symmetry": "Au", "relative_intensity": null, "raman_active": false, "kinetic_energy": "K 73%, Se 27%"}, {"frequency_cm-1": 111, "symmetry": "Ag", "relative_intensity": null, "raman_active": true, "kinetic_energy": "Se 73%, K 27%"}, {"frequency_cm-1": 115, "symmetry": "B2g", "relative_intensity": null, "raman_active": true, "kinetic_energy": "Se 44%, K 37%, Ta 19%"}, {"frequency_cm-1": 136, "symmetry": "B3u (∥ a)", "relative_intensity": 0, "raman_active": false, "kinetic_energy": "Se 54%, Cu 27%, Ta 18%"}, {"frequency_cm-1": 140, "symmetry": "B3g", "relative_intensity": null, "raman_active": true, "kinetic_energy": "Se 51%, Cu 25%, Ta 24%"}, {"frequency_cm-1": 157, "symmetry": "Ag", "relative_intensity": null, "raman_active": true, "kinetic_energy": "Se 100%"}, {"frequency_cm-1": 158, "symmetry": "Au", "relative_intensity": null, "raman_active": false, "kinetic_energy": "Se 100%"}, {"frequency_cm-1": 159, "symmetry": "B1u (∥ c)", "relative_intensity": 3, "raman_active": false, "kinetic_energy": "Cu 50%, Se 49%", "motion": "stretches Cu–Se"}, {"frequency_cm-1": 160, "symmetry": "B1g", "relative_intensity": null, "raman_active": true, "kinetic_energy": "Cu 49%, Se 49%", "motion": "stretches Cu–Se"}, {"frequency_cm-1": 163, "symmetry": "B2g", "relative_intensity": null, "raman_active": true, "kinetic_energy": "Cu 52%, Se 46%", "motion": "stretches Cu–Se"}, {"frequency_cm-1": 164, "symmetry": "B2u (∥ b)", "relative_intensity": 2, "raman_active": false, "kinetic_energy": "Cu 50%, Se 47%", "motion": "stretches Cu–Se"}, {"frequency_cm-1": 176, "symmetry": "B3g", "relative_intensity": null, "raman_active": true, "kinetic_energy": "Cu 58%, Se 38%", "motion": "stretches Cu–Se"}, {"frequency_cm-1": 177, "symmetry": "B3u (∥ a)", "relative_intensity": 13, "raman_active": false, "kinetic_energy": "Cu 57%, Se 38%", "motion": "stretches Cu–Se"}, {"frequency_cm-1": 259, "symmetry": "Au", "relative_intensity": null, "raman_active": false, "kinetic_energy": "Se 100%", "motion": "stretches Ta–Se"}, {"frequency_cm-1": 263, "symmetry": "Ag", "relative_intensity": null, "raman_active": true, "kinetic_energy": "Se 100%", "motion": "stretches Ta–Se"}, {"frequency_cm-1": 282, "symmetry": "B3u (∥ a)", "relative_intensity": 100, "raman_active": false, "kinetic_energy": "Se 55%, Ta 41%", "motion": "stretches Ta–Se"}, {"frequency_cm-1": 285, "symmetry": "B2u (∥ b)", "relative_intensity": 41, "raman_active": false, "kinetic_energy": "Se 59%, Ta 39%", "motion": "stretches Ta–Se"}, {"frequency_cm-1": 287, "symmetry": "B3g", "relative_intensity": null, "raman_active": true, "kinetic_energy": "Se 58%, Ta 38%", "motion": "stretches Ta–Se"}, {"frequency_cm-1": 288, "symmetry": "B1u (∥ c)", "relative_intensity": 25, "raman_active": false, "kinetic_energy": "Se 61%, Ta 37%", "motion": "stretches Ta–Se"}, {"frequency_cm-1": 291, "symmetry": "B2g", "relative_intensity": null, "raman_active": true, "kinetic_energy": "Se 61%, Ta 36%", "motion": "stretches Ta–Se"}, {"frequency_cm-1": 295, "symmetry": "B1g", "relative_intensity": null, "raman_active": true, "kinetic_energy": "Se 63%, Ta 34%", "motion": "stretches Ta–Se"}]}, "structure": {"origin_choice": 2, "cell": {"a": 5.704, "b": 13.408, "c": 23.821}, "sites": [["K", "16g", 0.125, 0.125, 0.445], ["Cu", "8a", 0.125, 0.125, 0.125], ["Ta", "8b", 0.125, 0.125, 0.625], ["Se", "32h", 0.1192, 0.271, 0.9328]], "relaxed_in": "r²SCAN+rVV10", "starting_structure": "a measured one from the Crystallography Open Database"}, "ground_state": {"method": "r²SCAN+rVV10", "program": "dft", "energy_above_hull_meV_per_atom": 0, "magnetic_order": "none"}, "notes_on_the_results": {"notes": ["The Born charges, as means over directions and each element's atoms, are 1.27 for K, 0.27 for Cu, 2.09 for Ta and −1.22 for Se. A line's dipole needn't follow from the mean Born charges, since their principal values run from 1.01 to 3.70 for Ta and from −2.44 to −0.41 for Se."]}, "run_times": {"this_property": ["r²SCAN+rVV10 finite-difference Γ-point phonons with their ground state (16 atoms, 40 k-points): 1.8 min on 16 vCPUs (AMD EPYC).", "r²SCAN DFPT permittivity and Born charges with their ground state (16 atoms, 40 k-points, further k-points of its own for the field's response): 21 s on 16 vCPUs (AMD EPYC).", "Together these used 34 vCPU-minutes."]}}